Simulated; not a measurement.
{"property": "core-level binding energies and their shifts (XPS)", "surface": "bare Co(0001)", "species": "SiH2Cl2 (dichlorosilane), after a reaction on the surface. It is split into Cl2Si (bonded to the surface's Co) and 2 × H (bonded to the surface's Co). Within the adsorbate 2 Si–H bonds opened.", "structure_from": "r²SCAN+rVV10 in our DFT code relaxed it, after a search with a learned potential. That search was for the whole adsorbate and met this product on the way, so other products may lie lower, and the barrier to it wasn't calculated. In that functional it lies at -2.52 eV from the clean slab and the free adsorbate.", "series": ["Core levels of the products of the adsorption of the chlorosilanes on bare Co(0001), changing the number of Cl", "Core levels of the products of the adsorption of the disubstituted silanes, SiH2X2, on bare Co(0001), changing the group X", "Core levels of the products of the adsorption of SiH2Cl2 on the close-packed faces of bare metals, changing the metal", "Core levels of the products of the adsorption of SiH2Cl2 on the metals, nitrides and oxides that meet in selective deposition, changing the surface"], "slab": "The slab was cut from the bulk crystal, with 4 atomic layers. The lowest 2 are held at the bulk's places. Here its cell has 64 Co, Si, 2 H and 2 Cl in all, on 0.84 nm², which makes 1.19 of the added species per nm².", "definition": "A binding energy is the energy that takes one electron out of that atom's core shell, with the other electrons relaxed and the nuclei held, as in the main line of an X-ray photoelectron spectrum (XPS). It counts from the Fermi level. For a shift from a gas, the clean face's work function is added. A shift is this line less the other, so that a positive one is a higher binding energy. Its initial-state part is the change in the depth of the shell's Kohn–Sham level without a hole, and its final-state part is the rest, which is negative where the hole is better screened. Satellites, multiplets and vibrations are left out.", "method": "Plane-wave PAW DFT in VASP 6.6.1, in r²SCAN, RPBE and PBEsol, all on that one structure, with a cutoff of 450 eV, real-space projectors, Gaussian smearing of 0.15 eV, a shifted 3×3 mesh, and the Coulomb kernel cut off across the vacuum. The PAW files are Co, Si_GW, H and Cl_GW. Each energy is the difference of two self-consistent total energies, with and without the hole (ΔSCF). The hole is spherical and has no spin, and the rest of the core is frozen. The runs are spin-polarised, with a free moment. The electron goes to the Fermi level. Our own classical correction, for a charge and its mirror image with the calculated dipole, takes out the repulsion of the hole's periodic images. Charges are Bader's, from critic2, and count the hole's own. They're only a rough guide to a shift, since a hole makes its atom's basin swell, and the border between two atoms of one element moves easily. So a species' gain of Bader electrons overstates what the hole draws from the slab, most of all where its atom is bonded to the surface. A bond here is a distance within about 0.4 Å of the sum of two covalent radii. For H that is 0.3 Å, so a line's fragment may be named without an H that bridges to the surface.", "scale": "The calculation gives only differences, so each functional is made to match one measured line of each element, which no shift depends on: Si 2p3/2 at 107.1 eV in SiH4 gas (our estimate from the 107.3 eV that Ozaki et al., 2016 give for Si 2p, which we take for the doublet's centre); Cl 2p3/2 at 207.39 eV in HCl gas (as given by Beach, 1985); Co 2p3/2 at 778.06 eV from the Fermi level in CoTe₂ (as given by Shelke et al., 2025).", "known_errors": "Our lab check was on faces of metals, clean and with atoms or small molecules. r²SCAN missed 19 measured shifts of the substrate's own top atoms by 0.07 eV on average, or 20% of their mean size (RPBE by 0.06 eV and PBEsol by 0.06 eV), and by 0.1 at most, and had the right sign in 15 of the 15 of 0.2 eV or more. It missed 34 binding energies by 0.20 eV on average, or 0.05% (RPBE by 0.26 eV and PBEsol by 0.27 eV), and by 0.7 at most. In a change of those from one species or surface to another it missed by 0.29 eV, or 23% of the changes' mean size. That met our own marks. It had no case like this one, with such a species on this sort of substrate, so these values' errors may be larger. The scale of Co is set in a metallic crystal, and carries over to other materials less well. On such scales r²SCAN's binding energies of gases were off from measurements by -0.1 to +0.1 eV for Sn, -1.2 to -0.3 eV for Ti, -1.1 to -0.3 eV for Cr, +0.3 to +0.4 eV for Fe and +0.2 to +0.9 eV for Co (at most 0.3%), and no other element was tested. A distance between such a line and another element's has that error too, and shifts between like compounds should be surer. On the molecules by which we chose the PAW files, r²SCAN's shifts differed on average from those of all-electron PySCF, whose whole core relaxes, by 0.18 eV for Si (7%; 6 molecules; 0.11 eV in the final-state part alone), 0.09 eV for Cl (3%; 7 molecules; 0.03 eV in the final-state part alone) and 0.04 eV for Co (5%; 2 molecules; 0.17 eV in the final-state part alone). In tests on Al, Cu or Ru, a line moved by 0.02 eV on average and 0.07 at most with the holes twice as far apart, at the same coverage (6 holes, in PBEsol); by 0.01 eV on average and 0.02 at most with a finer k-mesh (6 holes, in PBEsol); by 0.04 eV on average and 0.14 at most with a cutoff of 600 eV and exact projectors (6 holes, in r²SCAN). At the top of a tall species the holes' distance moved one by 0.11 eV. No thicker slab of a metal was tested. No shift of a surface species from a free molecule was checked against measurements, and such a one also has the error of the face's vacuum level. The lines are for this coverage, and include the field of the species in the other cells. In three PBEsol tests outside metals, a quarter of the coverage moved a line by 0.14 to 0.37 eV, or 14 to 27% of the species' change to the vacuum level. A line also depends on its structure: bonds 0.02 Å shorter moved one molecule's Hf 4f by 0.22 eV.", "substrate": {"about": "Its own lines are of a hole in a supercell of 36 atoms of the bulk crystal, at the slab's calculated lattice. The scales' crystals have lattices of their own, so even a pure metal's line can differ a little from the one that sets its scale.", "binding_energy_eV": {"Co 2p3/2": {"r²SCAN": 778.42, "RPBE": 778.29, "PBEsol": 778.35}}, "clean_face's_work_function_eV": {"r²SCAN": 5.01, "RPBE": 4.78, "PBEsol": 5.1}, "work_function_with_the_species_in_r²SCAN_eV": 5.09}, "lines": [{"line": "Si 2p3/2", "atom": "Si1", "which_is": "Si in Cl2Si, bonded to 2 Cl, and to 2 Co of the surface", "atoms_like_it_with_itself": 1, "bond_lengths_ang": {"Cl": [2.06, 2.13], "surface Co": [2.2, 2.21]}, "height_over_the_clean_face's_outermost_heavy_atom_ang": 1.9, "binding_energy_eV": {"r²SCAN": 100.41, "RPBE": 100.4, "PBEsol": 100.47}, "shifts": [{"from": "free SiH2Cl2's Si bonded to 2 H and 2 Cl", "eV": {"r²SCAN": -3.43, "RPBE": -3.5, "PBEsol": -3.16}, "initial-state_part_in_r²SCAN_eV": 0.2, "final-state_part_in_r²SCAN_eV": -3.63}], "in_r²SCAN": {"bader_charge_without_and_with_the_hole_e": [1.61, 0.77], "species'_gain_of_bader_electrons_with_the_hole": 1.41, "correction_for_the_hole's_images_already_included_eV": 0.0}}, {"line": "Cl 2p3/2", "atom": "Cl2", "which_is": "Cl in Cl2Si, bonded to Si", "atoms_like_it_with_itself": 2, "bond_lengths_ang": {"Si": [2.06]}, "height_over_the_clean_face's_outermost_heavy_atom_ang": 3.5, "binding_energy_eV": {"r²SCAN": 199.02, "RPBE": 199.02, "PBEsol": 198.98}, "shifts": [{"from": "free SiH2Cl2's Cl bonded to Si", "eV": {"r²SCAN": -2.42, "RPBE": -2.58, "PBEsol": -2.37}, "initial-state_part_in_r²SCAN_eV": 0.19, "final-state_part_in_r²SCAN_eV": -2.61}], "in_r²SCAN": {"bader_charge_without_and_with_the_hole_e": [-0.74, -0.07], "species'_gain_of_bader_electrons_with_the_hole": 0.77, "range_of_the_like_atoms'_initial-state_shifts_from_this_one_eV": [0.0, 0.12], "correction_for_the_hole's_images_already_included_eV": -0.1}}, {"line": "Co 2p3/2", "atom": "Co3", "which_is": "surface Co bonded to H and 9 Co, and to Si of the species", "atoms_like_it_with_itself": 2, "bond_lengths_ang": {"H": [1.65], "Co": "2.43 to 2.56", "species Si": [2.2]}, "height_over_the_clean_face's_outermost_heavy_atom_ang": 0.1, "doubt": "The atom has a moment, so its measured line is split by the hole's spin, and this is only about the mean of those parts.", "binding_energy_eV": {"r²SCAN": 778.47, "RPBE": 778.33, "PBEsol": 778.36}, "shifts": [{"from": "the substrate's own line", "eV": {"r²SCAN": 0.05, "RPBE": 0.04, "PBEsol": 0.01}, "initial-state_part_in_r²SCAN_eV": -0.12, "final-state_part_in_r²SCAN_eV": 0.17}], "in_r²SCAN": {"bader_charge_without_and_with_the_hole_e": [-0.2, -0.22], "moment_without_and_with_the_hole_muB": [1.33, 0.22], "correction_for_the_hole's_images_already_included_eV": 0.0}}, {"line": "Co 2p3/2", "atom": "Co4", "which_is": "surface Co bonded to H and 9 Co", "atoms_like_it_with_itself": 4, "bond_lengths_ang": {"H": [1.75], "Co": "2.40 to 2.48"}, "height_over_the_clean_face's_outermost_heavy_atom_ang": 0.0, "doubt": "The atom has a moment, so its measured line is split by the hole's spin, and this is only about the mean of those parts.", "binding_energy_eV": {"r²SCAN": 778.39, "RPBE": 778.17, "PBEsol": 778.2}, "shifts": [{"from": "the substrate's own line", "eV": {"r²SCAN": -0.03, "RPBE": -0.13, "PBEsol": -0.15}, "initial-state_part_in_r²SCAN_eV": -0.05, "final-state_part_in_r²SCAN_eV": 0.02}], "in_r²SCAN": {"bader_charge_without_and_with_the_hole_e": [0.07, -0.06], "moment_without_and_with_the_hole_muB": [1.82, 0.47], "correction_for_the_hole's_images_already_included_eV": 0.0}}], "agreement_of_the_functionals": {"shifts_whose_sign_they_agree_on": 2, "shifts_whose_sign_they_disagree_on": 0, "other_shifts_within_0.1_eV_of_zero_in_one_or_more": 2, "their_mean_span": "0.18 eV, or 12% of the shifts' mean size"}, "clean_face's_top_atoms'_binding_energies_in_r²SCAN_eV": ["Co bonded to 9 Co, 0.0 Å deep: 778.28", "Co bonded to 12 Co, 1.9 Å deep: 778.47"], "structure": {"about": "In Å, with z along the outward normal. The atoms with lines are numbered, and the rest of the species and the slab's nearest atoms follow.", "cell_ang": [[9.853, 0.0, 0.0], [-4.927, 8.533, 0.0], [0.0, 0.0, 20.0]], "atoms": ["Si1 0.00 0.00 0.00", "Cl2 0.00 -1.29 1.60", "Co3 -1.28 0.01 -1.79", "Co4 -6.13 0.02 -1.84", "Cl 0.01 1.91 0.94", "H -2.43 0.67 -0.82", "H -7.39 0.67 -0.82", "Co 1.29 0.01 -1.79", "Co -6.16 -1.39 -3.79", "Co -4.92 0.74 -3.78", "Co -3.71 0.02 -1.85", "Co 0.00 0.74 -3.74", "Co -7.39 0.74 -3.80", "Co -1.22 -1.39 -3.79", "Co -4.92 -2.10 -1.88", "Co -2.46 -2.12 -1.86", "Co -2.46 0.74 -3.80", "Co 0.01 -2.08 -1.84", "Co -7.37 -2.12 -1.87", "Co -4.92 2.17 -1.87", "Co -2.48 2.17 -1.85", "Co -7.37 2.16 -1.85", "Co 0.01 2.18 -1.77", "Co -3.69 -1.39 -3.79", "Co 1.23 -1.39 -3.79", "Co -6.16 2.88 -3.79", "Co -1.22 2.86 -3.77"]}, "run_times": ["the ground state of a slab in VASP, in PBEsol and then RPBE and then r²SCAN (69 atoms): 10,067 s on 16 vCPUs (AMD EPYC).", "a core hole of a slab in VASP, in PBEsol and then RPBE and then r²SCAN, 4 runs (69 atoms): 4,361 to 7,179 s each on 16 vCPUs (AMD EPYC)."]}